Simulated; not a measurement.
{"formula": "Mg2B24C", "space_group": "P-4n2", "property": "shifts of the vibrations at Γ with pressure", "method": {"name": "harmonic modes at Γ, from force constants by perturbation theory in r²SCAN, in cells with 2% less and more volume, with the shape and atoms relaxed", "program": "The DFT code, with our own scripts for the modes and their slopes", "known_error": "In our tests on 14 insulators without moments, half of 62 measured slopes, all under 10 cm⁻¹ per GPa, were met within 0.4, and nine in ten within 1.1."}, "notes": ["A Grüneisen parameter is −d ln ν/d ln V, and a slope is that times the frequency over the bulk modulus, both at zero pressure and 0 K.", "In our tests, two codes' Grüneisen parameters differed by up to 0.15 for lines above 170 cm⁻¹, and mostly by up to 0.4 for those from 90 to 150, and none under 90 was compared. For a line near 90 cm⁻¹ that pressure softens fast, they were −5.9 and −4.4.", "Polar modes are taken at their transverse frequencies.", "The remaining notes are on the crystal's structure and ground state.", "The gap in r²SCAN is typically 20 to 30% too narrow, by our tests."], "structure": {"cell": {"a": 8.947, "c": 5.077}, "sites": [["Mg", "2a", 0, 0, 0], ["Mg", "2c", 0, 0.5, 0.25], ["B", "8i", 0.0778, 0.2407, 0.9153], ["B", "8i", 0.0797, 0.3252, 0.5985], ["B", "8i", 0.0926, 0.7692, 0.0874], ["B", "8i", 0.0985, 0.6938, 0.4164], ["B", "8i", 0.116, 0.1283, 0.6245], ["B", "8i", 0.2354, 0.2514, 0.4149], ["C", "2b", 0, 0, 0.5]], "relaxed_in": "r²SCAN", "starting_structure": "a calculated one from the Materials Project"}, "values": {"highest_mode_slope_cm-1_per_GPa": 6.0, "highest_mode_gruneisen_parameter": 1.15, "least_gruneisen_parameter_of_modes_from_50_cm-1": 0.5, "modes": [{"frequency_cm-1": 140, "symmetry": "E", "allowed_in": "Raman and infrared", "gruneisen_parameter": 1.2, "slope_cm-1_per_GPa": 0.8, "kinetic_energy_and_motion": "Mg 89%"}, {"frequency_cm-1": 161, "symmetry": "B2", "allowed_in": "Raman and infrared", "gruneisen_parameter": 2.1, "slope_cm-1_per_GPa": 1.6, "kinetic_energy_and_motion": "Mg 80%, B 19%"}, {"frequency_cm-1": 182, "symmetry": "B1", "allowed_in": "Raman", "gruneisen_parameter": 2.04, "slope_cm-1_per_GPa": 1.7, "kinetic_energy_and_motion": "Mg 97%"}, {"frequency_cm-1": 208, "symmetry": "A2", "allowed_in": "neither Raman nor infrared", "gruneisen_parameter": 1.7, "slope_cm-1_per_GPa": 1.6, "kinetic_energy_and_motion": "Mg 91%"}, {"frequency_cm-1": 208, "symmetry": "B2", "allowed_in": "Raman and infrared", "gruneisen_parameter": 1.52, "slope_cm-1_per_GPa": 1.5, "kinetic_energy_and_motion": "Mg 76%, B 23%"}, {"frequency_cm-1": 262, "symmetry": "A1", "allowed_in": "Raman", "gruneisen_parameter": 0.93, "slope_cm-1_per_GPa": 1.1, "kinetic_energy_and_motion": "B 100%"}, {"frequency_cm-1": 272, "symmetry": "E", "allowed_in": "Raman and infrared", "gruneisen_parameter": 0.86, "slope_cm-1_per_GPa": 1.1, "kinetic_energy_and_motion": "B 90%"}, {"frequency_cm-1": 318, "symmetry": "B2", "allowed_in": "Raman and infrared", "gruneisen_parameter": 1.2, "slope_cm-1_per_GPa": 1.8, "kinetic_energy_and_motion": "B 85%"}, {"frequency_cm-1": 324, "symmetry": "E", "allowed_in": "Raman and infrared", "gruneisen_parameter": 0.98, "slope_cm-1_per_GPa": 1.5, "kinetic_energy_and_motion": "Mg 57%, B 42%"}, {"frequency_cm-1": 339, "symmetry": "E", "allowed_in": "Raman and infrared", "gruneisen_parameter": 1.03, "slope_cm-1_per_GPa": 1.6, "kinetic_energy_and_motion": "Mg 68%, B 32%"}, {"frequency_cm-1": 375, "symmetry": "B1", "allowed_in": "Raman", "gruneisen_parameter": 0.54, "slope_cm-1_per_GPa": 0.9, "kinetic_energy_and_motion": "B 82%, C 17%"}, {"frequency_cm-1": 396, "symmetry": "E", "allowed_in": "Raman and infrared", "gruneisen_parameter": 1.21, "slope_cm-1_per_GPa": 2.2, "kinetic_energy_and_motion": "Mg 53%, B 47%"}, {"frequency_cm-1": 405, "symmetry": "E", "allowed_in": "Raman and infrared", "gruneisen_parameter": 0.5, "slope_cm-1_per_GPa": 0.9, "kinetic_energy_and_motion": "B 89%"}, {"frequency_cm-1": 408, "symmetry": "A2", "allowed_in": "neither Raman nor infrared", "gruneisen_parameter": 0.5, "slope_cm-1_per_GPa": 0.9, "kinetic_energy_and_motion": "B 99%"}, {"frequency_cm-1": 420, "symmetry": "B2", "allowed_in": "Raman and infrared", "gruneisen_parameter": 0.87, "slope_cm-1_per_GPa": 1.7, "kinetic_energy_and_motion": "B 92%"}, {"frequency_cm-1": 427, "symmetry": "B1", "allowed_in": "Raman", "gruneisen_parameter": 1.01, "slope_cm-1_per_GPa": 2.0, "kinetic_energy_and_motion": "B 99%"}, {"frequency_cm-1": 429, "symmetry": "A2", "allowed_in": "neither Raman nor infrared", "gruneisen_parameter": 0.75, "slope_cm-1_per_GPa": 1.5, "kinetic_energy_and_motion": "B 99%"}, {"frequency_cm-1": 447, "symmetry": "A2", "allowed_in": "neither Raman nor infrared", "gruneisen_parameter": 1.19, "slope_cm-1_per_GPa": 2.5, "kinetic_energy_and_motion": "B 97%"}, {"frequency_cm-1": 457, "symmetry": "A1", "allowed_in": "Raman", "gruneisen_parameter": 1.11, "slope_cm-1_per_GPa": 2.4, "kinetic_energy_and_motion": "B 100%"}, {"frequency_cm-1": 458, "symmetry": "E", "allowed_in": "Raman and infrared", "gruneisen_parameter": 0.98, "slope_cm-1_per_GPa": 2.1, "kinetic_energy_and_motion": "B 86%"}, {"frequency_cm-1": 475, "symmetry": "B1", "allowed_in": "Raman", "gruneisen_parameter": 0.92, "slope_cm-1_per_GPa": 2.0, "kinetic_energy_and_motion": "B 95%"}, {"frequency_cm-1": 481, "symmetry": "E", "allowed_in": "Raman and infrared", "gruneisen_parameter": 0.86, "slope_cm-1_per_GPa": 1.9, "kinetic_energy_and_motion": "B 85%"}, {"frequency_cm-1": 496, "symmetry": "B2", "allowed_in": "Raman and infrared", "gruneisen_parameter": 0.93, "slope_cm-1_per_GPa": 2.1, "kinetic_energy_and_motion": "B 69%, C 30%"}, {"frequency_cm-1": 512, "symmetry": "E", "allowed_in": "Raman and infrared", "gruneisen_parameter": 1.11, "slope_cm-1_per_GPa": 2.6, "kinetic_energy_and_motion": "B 88%"}, {"frequency_cm-1": 526, "symmetry": "B1", "allowed_in": "Raman", "gruneisen_parameter": 0.87, "slope_cm-1_per_GPa": 2.1, "kinetic_energy_and_motion": "B 86%"}, {"frequency_cm-1": 534, "symmetry": "A2", "allowed_in": "neither Raman nor infrared", "gruneisen_parameter": 0.56, "slope_cm-1_per_GPa": 1.4, "kinetic_energy_and_motion": "B 100%"}, {"frequency_cm-1": 537, "symmetry": "A1", "allowed_in": "Raman", "gruneisen_parameter": 0.78, "slope_cm-1_per_GPa": 1.9, "kinetic_energy_and_motion": "B 100%"}, {"frequency_cm-1": 540, "symmetry": "E", "allowed_in": "Raman and infrared", "gruneisen_parameter": 1.03, "slope_cm-1_per_GPa": 2.6, "kinetic_energy_and_motion": "B 88%"}, {"frequency_cm-1": 542, "symmetry": "B1", "allowed_in": "Raman", "gruneisen_parameter": 1.33, "slope_cm-1_per_GPa": 3.4, "kinetic_energy_and_motion": "B 97%"}, {"frequency_cm-1": 548, "symmetry": "A2", "allowed_in": "neither Raman nor infrared", "gruneisen_parameter": 1.13, "slope_cm-1_per_GPa": 2.9, "kinetic_energy_and_motion": "B 99%"}, {"frequency_cm-1": 554, "symmetry": "E", "allowed_in": "Raman and infrared", "gruneisen_parameter": 0.81, "slope_cm-1_per_GPa": 2.1, "kinetic_energy_and_motion": "B 84%, Mg 16%"}, {"frequency_cm-1": 556, "symmetry": "B2", "allowed_in": "Raman and infrared", "gruneisen_parameter": 0.57, "slope_cm-1_per_GPa": 1.5, "kinetic_energy_and_motion": "B 99%"}, {"frequency_cm-1": 557, "symmetry": "A1", "allowed_in": "Raman", "gruneisen_parameter": 0.88, "slope_cm-1_per_GPa": 2.3, "kinetic_energy_and_motion": "B 100%"}, {"frequency_cm-1": 566, "symmetry": "A2", "allowed_in": "neither Raman nor infrared", "gruneisen_parameter": 0.7, "slope_cm-1_per_GPa": 1.9, "kinetic_energy_and_motion": "B 100%"}, {"frequency_cm-1": 567, "symmetry": "E", "allowed_in": "Raman and infrared", "gruneisen_parameter": 0.65, "slope_cm-1_per_GPa": 1.7, "kinetic_energy_and_motion": "B 96%"}, {"frequency_cm-1": 581, "symmetry": "B2", "allowed_in": "Raman and infrared", "gruneisen_parameter": 0.85, "slope_cm-1_per_GPa": 2.3, "kinetic_energy_and_motion": "B 97%"}, {"frequency_cm-1": 581, "symmetry": "E", "allowed_in": "Raman and infrared", "gruneisen_parameter": 0.99, "slope_cm-1_per_GPa": 2.7, "kinetic_energy_and_motion": "B 94%"}, {"frequency_cm-1": 596, "symmetry": "E", "allowed_in": "Raman and infrared", "gruneisen_parameter": 0.85, "slope_cm-1_per_GPa": 2.4, "kinetic_energy_and_motion": "B 91%"}, {"frequency_cm-1": 599, "symmetry": "B1", "allowed_in": "Raman", "gruneisen_parameter": 0.96, "slope_cm-1_per_GPa": 2.7, "kinetic_energy_and_motion": "B 100%"}, {"frequency_cm-1": 600, "symmetry": "A1", "allowed_in": "Raman", "gruneisen_parameter": 0.85, "slope_cm-1_per_GPa": 2.4, "kinetic_energy_and_motion": "B 100%"}, {"frequency_cm-1": 602, "symmetry": "A2", "allowed_in": "neither Raman nor infrared", "gruneisen_parameter": 0.81, "slope_cm-1_per_GPa": 2.3, "kinetic_energy_and_motion": "B 100%"}, {"frequency_cm-1": 605, "symmetry": "E", "allowed_in": "Raman and infrared", "gruneisen_parameter": 0.75, "slope_cm-1_per_GPa": 2.1, "kinetic_energy_and_motion": "B 76%, C 21%"}, {"frequency_cm-1": 609, "symmetry": "E", "allowed_in": "Raman and infrared", "gruneisen_parameter": 0.95, "slope_cm-1_per_GPa": 2.7, "kinetic_energy_and_motion": "B 94%"}, {"frequency_cm-1": 617, "symmetry": "A1", "allowed_in": "Raman", "gruneisen_parameter": 0.94, "slope_cm-1_per_GPa": 2.7, "kinetic_energy_and_motion": "B 100%"}, {"frequency_cm-1": 627, "symmetry": "A2", "allowed_in": "neither Raman nor infrared", "gruneisen_parameter": 1.0, "slope_cm-1_per_GPa": 2.9, "kinetic_energy_and_motion": "B 99%"}, {"frequency_cm-1": 635, "symmetry": "E", "allowed_in": "Raman and infrared", "gruneisen_parameter": 0.84, "slope_cm-1_per_GPa": 2.5, "kinetic_energy_and_motion": "B 98%"}, {"frequency_cm-1": 637, "symmetry": "B1", "allowed_in": "Raman", "gruneisen_parameter": 0.89, "slope_cm-1_per_GPa": 2.6, "kinetic_energy_and_motion": "B 83%, C 17%"}, {"frequency_cm-1": 654, "symmetry": "B1", "allowed_in": "Raman", "gruneisen_parameter": 0.9, "slope_cm-1_per_GPa": 2.7, "kinetic_energy_and_motion": "B 98%"}, {"frequency_cm-1": 660, "symmetry": "E", "allowed_in": "Raman and infrared", "gruneisen_parameter": 1.03, "slope_cm-1_per_GPa": 3.2, "kinetic_energy_and_motion": "B 89%"}, {"frequency_cm-1": 667, "symmetry": "A1", "allowed_in": "Raman", "gruneisen_parameter": 1.1, "slope_cm-1_per_GPa": 3.4, "kinetic_energy_and_motion": "B 100%"}, {"frequency_cm-1": 677, "symmetry": "E", "allowed_in": "Raman and infrared", "gruneisen_parameter": 0.99, "slope_cm-1_per_GPa": 3.1, "kinetic_energy_and_motion": "B 87%"}, {"frequency_cm-1": 679, "symmetry": "B2", "allowed_in": "Raman and infrared", "gruneisen_parameter": 0.82, "slope_cm-1_per_GPa": 2.6, "kinetic_energy_and_motion": "B 86%"}, {"frequency_cm-1": 681, "symmetry": "A1", "allowed_in": "Raman", "gruneisen_parameter": 1.1, "slope_cm-1_per_GPa": 3.5, "kinetic_energy_and_motion": "B 100%"}, {"frequency_cm-1": 689, "symmetry": "B1", "allowed_in": "Raman", "gruneisen_parameter": 1.09, "slope_cm-1_per_GPa": 3.5, "kinetic_energy_and_motion": "B 99%"}, {"frequency_cm-1": 692, "symmetry": "B2", "allowed_in": "Raman and infrared", "gruneisen_parameter": 0.92, "slope_cm-1_per_GPa": 3.0, "kinetic_energy_and_motion": "B 87%"}, {"frequency_cm-1": 693, "symmetry": "E", "allowed_in": "Raman and infrared", "gruneisen_parameter": 0.98, "slope_cm-1_per_GPa": 3.1, "kinetic_energy_and_motion": "B 86%"}, {"frequency_cm-1": 704, "symmetry": "A1", "allowed_in": "Raman", "gruneisen_parameter": 0.87, "slope_cm-1_per_GPa": 2.9, "kinetic_energy_and_motion": "B 100%"}, {"frequency_cm-1": 705, "symmetry": "E", "allowed_in": "Raman and infrared", "gruneisen_parameter": 1.07, "slope_cm-1_per_GPa": 3.5, "kinetic_energy_and_motion": "B 97%"}, {"frequency_cm-1": 725, "symmetry": "B2", "allowed_in": "Raman and infrared", "gruneisen_parameter": 0.95, "slope_cm-1_per_GPa": 3.2, "kinetic_energy_and_motion": "B 98%"}, {"frequency_cm-1": 725, "symmetry": "B1", "allowed_in": "Raman", "gruneisen_parameter": 1.17, "slope_cm-1_per_GPa": 3.9, "kinetic_energy_and_motion": "B 95%; stretches B–B"}, {"frequency_cm-1": 726, "symmetry": "E", "allowed_in": "Raman and infrared", "gruneisen_parameter": 1.04, "slope_cm-1_per_GPa": 3.5, "kinetic_energy_and_motion": "B 95%; stretches B–B"}, {"frequency_cm-1": 729, "symmetry": "B2", "allowed_in": "Raman and infrared", "gruneisen_parameter": 1.26, "slope_cm-1_per_GPa": 4.3, "kinetic_energy_and_motion": "B 98%"}, {"frequency_cm-1": 732, "symmetry": "A2", "allowed_in": "neither Raman nor infrared", "gruneisen_parameter": 0.99, "slope_cm-1_per_GPa": 3.4, "kinetic_energy_and_motion": "B 100%; stretches B–B"}, {"frequency_cm-1": 748, "symmetry": "E", "allowed_in": "Raman and infrared", "gruneisen_parameter": 1.01, "slope_cm-1_per_GPa": 3.5, "kinetic_energy_and_motion": "B 95%"}, {"frequency_cm-1": 754, "symmetry": "A1", "allowed_in": "Raman", "gruneisen_parameter": 1.09, "slope_cm-1_per_GPa": 3.8, "kinetic_energy_and_motion": "B 100%"}, {"frequency_cm-1": 758, "symmetry": "E", "allowed_in": "Raman and infrared", "gruneisen_parameter": 1.02, "slope_cm-1_per_GPa": 3.6, "kinetic_energy_and_motion": "B 97%; stretches B–B"}, {"frequency_cm-1": 762, "symmetry": "E", "allowed_in": "Raman and infrared", "gruneisen_parameter": 1.08, "slope_cm-1_per_GPa": 3.8, "kinetic_energy_and_motion": "B 97%; stretches B–B"}, {"frequency_cm-1": 766, "symmetry": "B2", "allowed_in": "Raman and infrared", "gruneisen_parameter": 1.07, "slope_cm-1_per_GPa": 3.8, "kinetic_energy_and_motion": "B 97%"}, {"frequency_cm-1": 772, "symmetry": "B1", "allowed_in": "Raman", "gruneisen_parameter": 1.1, "slope_cm-1_per_GPa": 4.0, "kinetic_energy_and_motion": "B 98%; stretches B–B"}, {"frequency_cm-1": 775, "symmetry": "A2", "allowed_in": "neither Raman nor infrared", "gruneisen_parameter": 1.08, "slope_cm-1_per_GPa": 3.9, "kinetic_energy_and_motion": "B 100%; stretches B–B"}, {"frequency_cm-1": 779, "symmetry": "A2", "allowed_in": "neither Raman nor infrared", "gruneisen_parameter": 1.2, "slope_cm-1_per_GPa": 4.3, "kinetic_energy_and_motion": "B 100%; stretches B–B"}, {"frequency_cm-1": 786, "symmetry": "E", "allowed_in": "Raman and infrared", "gruneisen_parameter": 0.94, "slope_cm-1_per_GPa": 3.4, "kinetic_energy_and_motion": "B 98%; stretches B–B"}, {"frequency_cm-1": 788, "symmetry": "B2", "allowed_in": "Raman and infrared", "gruneisen_parameter": 1.08, "slope_cm-1_per_GPa": 4.0, "kinetic_energy_and_motion": "B 98%; stretches B–B"}, {"frequency_cm-1": 790, "symmetry": "B2", "allowed_in": "Raman and infrared", "gruneisen_parameter": 0.88, "slope_cm-1_per_GPa": 3.2, "kinetic_energy_and_motion": "B 97%; stretches B–B"}, {"frequency_cm-1": 797, "symmetry": "B1", "allowed_in": "Raman", "gruneisen_parameter": 0.84, "slope_cm-1_per_GPa": 3.1, "kinetic_energy_and_motion": "B 97%; stretches B–B"}, {"frequency_cm-1": 797, "symmetry": "E", "allowed_in": "Raman and infrared", "gruneisen_parameter": 0.93, "slope_cm-1_per_GPa": 3.5, "kinetic_energy_and_motion": "B 96%; stretches B–B"}, {"frequency_cm-1": 797, "symmetry": "A1", "allowed_in": "Raman", "gruneisen_parameter": 0.85, "slope_cm-1_per_GPa": 3.2, "kinetic_energy_and_motion": "B 100%; stretches B–B"}, {"frequency_cm-1": 800, "symmetry": "E", "allowed_in": "Raman and infrared", "gruneisen_parameter": 1.04, "slope_cm-1_per_GPa": 3.9, "kinetic_energy_and_motion": "B 98%; stretches B–B"}, {"frequency_cm-1": 809, "symmetry": "A2", "allowed_in": "neither Raman nor infrared", "gruneisen_parameter": 0.86, "slope_cm-1_per_GPa": 3.2, "kinetic_energy_and_motion": "B 100%"}, {"frequency_cm-1": 819, "symmetry": "A1", "allowed_in": "Raman", "gruneisen_parameter": 1.12, "slope_cm-1_per_GPa": 4.3, "kinetic_energy_and_motion": "B 100%; stretches B–B"}, {"frequency_cm-1": 825, "symmetry": "B2", "allowed_in": "Raman and infrared", "gruneisen_parameter": 0.85, "slope_cm-1_per_GPa": 3.3, "kinetic_energy_and_motion": "B 100%"}, {"frequency_cm-1": 828, "symmetry": "E", "allowed_in": "Raman and infrared", "gruneisen_parameter": 0.99, "slope_cm-1_per_GPa": 3.8, "kinetic_energy_and_motion": "B 90%; stretches B–B"}, {"frequency_cm-1": 835, "symmetry": "A2", "allowed_in": "neither Raman nor infrared", "gruneisen_parameter": 0.86, "slope_cm-1_per_GPa": 3.4, "kinetic_energy_and_motion": "B 99%"}, {"frequency_cm-1": 842, "symmetry": "B2", "allowed_in": "Raman and infrared", "gruneisen_parameter": 1.18, "slope_cm-1_per_GPa": 4.6, "kinetic_energy_and_motion": "B 90%; stretches B–B"}, {"frequency_cm-1": 843, "symmetry": "E", "allowed_in": "Raman and infrared", "gruneisen_parameter": 1.01, "slope_cm-1_per_GPa": 3.9, "kinetic_energy_and_motion": "B 99%; stretches B–B"}, {"frequency_cm-1": 843, "symmetry": "B1", "allowed_in": "Raman", "gruneisen_parameter": 1.01, "slope_cm-1_per_GPa": 4.0, "kinetic_energy_and_motion": "B 96%; stretches B–B"}, {"frequency_cm-1": 854, "symmetry": "B1", "allowed_in": "Raman", "gruneisen_parameter": 1.01, "slope_cm-1_per_GPa": 4.0, "kinetic_energy_and_motion": "B 72%, C 28%"}, {"frequency_cm-1": 874, "symmetry": "A1", "allowed_in": "Raman", "gruneisen_parameter": 1.04, "slope_cm-1_per_GPa": 4.2, "kinetic_energy_and_motion": "B 100%; stretches B–B"}, {"frequency_cm-1": 874, "symmetry": "B1", "allowed_in": "Raman", "gruneisen_parameter": 1.15, "slope_cm-1_per_GPa": 4.7, "kinetic_energy_and_motion": "B 100%; stretches B–B"}, {"frequency_cm-1": 879, "symmetry": "B2", "allowed_in": "Raman and infrared", "gruneisen_parameter": 0.88, "slope_cm-1_per_GPa": 3.6, "kinetic_energy_and_motion": "B 88%; stretches B–B"}, {"frequency_cm-1": 881, "symmetry": "E", "allowed_in": "Raman and infrared", "gruneisen_parameter": 1.03, "slope_cm-1_per_GPa": 4.2, "kinetic_energy_and_motion": "B 93%; stretches B–B"}, {"frequency_cm-1": 883, "symmetry": "E", "allowed_in": "Raman and infrared", "gruneisen_parameter": 1.11, "slope_cm-1_per_GPa": 4.6, "kinetic_energy_and_motion": "B 92%; stretches B–B"}, {"frequency_cm-1": 891, "symmetry": "A1", "allowed_in": "Raman", "gruneisen_parameter": 1.04, "slope_cm-1_per_GPa": 4.3, "kinetic_energy_and_motion": "B 100%; stretches B–B"}, {"frequency_cm-1": 898, "symmetry": "A2", "allowed_in": "neither Raman nor infrared", "gruneisen_parameter": 0.99, "slope_cm-1_per_GPa": 4.2, "kinetic_energy_and_motion": "B 100%; stretches B–B"}, {"frequency_cm-1": 900, "symmetry": "E", "allowed_in": "Raman and infrared", "gruneisen_parameter": 0.93, "slope_cm-1_per_GPa": 3.9, "kinetic_energy_and_motion": "B 92%; stretches B–B"}, {"frequency_cm-1": 914, "symmetry": "B1", "allowed_in": "Raman", "gruneisen_parameter": 1.0, "slope_cm-1_per_GPa": 4.3, "kinetic_energy_and_motion": "B 100%; stretches B–B"}, {"frequency_cm-1": 918, "symmetry": "E", "allowed_in": "Raman and infrared", "gruneisen_parameter": 1.09, "slope_cm-1_per_GPa": 4.6, "kinetic_energy_and_motion": "B 99%; stretches B–B"}, {"frequency_cm-1": 920, "symmetry": "B2", "allowed_in": "Raman and infrared", "gruneisen_parameter": 0.97, "slope_cm-1_per_GPa": 4.2, "kinetic_energy_and_motion": "B 97%; stretches B–B"}, {"frequency_cm-1": 924, "symmetry": "A2", "allowed_in": "neither Raman nor infrared", "gruneisen_parameter": 0.98, "slope_cm-1_per_GPa": 4.2, "kinetic_energy_and_motion": "B 100%; stretches B–B"}, {"frequency_cm-1": 936, "symmetry": "A1", "allowed_in": "Raman", "gruneisen_parameter": 1.07, "slope_cm-1_per_GPa": 4.7, "kinetic_energy_and_motion": "B 100%; stretches B–B"}, {"frequency_cm-1": 939, "symmetry": "E", "allowed_in": "Raman and infrared", "gruneisen_parameter": 1.37, "slope_cm-1_per_GPa": 6.0, "kinetic_energy_and_motion": "B 73%, C 25%"}, {"frequency_cm-1": 942, "symmetry": "A2", "allowed_in": "neither Raman nor infrared", "gruneisen_parameter": 0.97, "slope_cm-1_per_GPa": 4.3, "kinetic_energy_and_motion": "B 100%; stretches B–B"}, {"frequency_cm-1": 950, "symmetry": "E", "allowed_in": "Raman and infrared", "gruneisen_parameter": 1.28, "slope_cm-1_per_GPa": 5.7, "kinetic_energy_and_motion": "B 77%, C 23%"}, {"frequency_cm-1": 961, "symmetry": "B1", "allowed_in": "Raman", "gruneisen_parameter": 0.93, "slope_cm-1_per_GPa": 4.2, "kinetic_energy_and_motion": "B 100%; stretches B–B"}, {"frequency_cm-1": 963, "symmetry": "A1", "allowed_in": "Raman", "gruneisen_parameter": 1.06, "slope_cm-1_per_GPa": 4.8, "kinetic_energy_and_motion": "B 100%; stretches B–B"}, {"frequency_cm-1": 986, "symmetry": "E", "allowed_in": "Raman and infrared", "gruneisen_parameter": 1.09, "slope_cm-1_per_GPa": 5.0, "kinetic_energy_and_motion": "B 87%; stretches B–B"}, {"frequency_cm-1": 992, "symmetry": "A2", "allowed_in": "neither Raman nor infrared", "gruneisen_parameter": 1.15, "slope_cm-1_per_GPa": 5.3, "kinetic_energy_and_motion": "B 99%; stretches B–B"}, {"frequency_cm-1": 1006, "symmetry": "A1", "allowed_in": "Raman", "gruneisen_parameter": 1.23, "slope_cm-1_per_GPa": 5.8, "kinetic_energy_and_motion": "B 100%; stretches B–B"}, {"frequency_cm-1": 1011, "symmetry": "B2", "allowed_in": "Raman and infrared", "gruneisen_parameter": 0.95, "slope_cm-1_per_GPa": 4.5, "kinetic_energy_and_motion": "B 99%; stretches B–B"}, {"frequency_cm-1": 1016, "symmetry": "E", "allowed_in": "Raman and infrared", "gruneisen_parameter": 1.09, "slope_cm-1_per_GPa": 5.2, "kinetic_energy_and_motion": "B 95%; stretches B–B"}, {"frequency_cm-1": 1021, "symmetry": "E", "allowed_in": "Raman and infrared", "gruneisen_parameter": 1.18, "slope_cm-1_per_GPa": 5.6, "kinetic_energy_and_motion": "B 98%; stretches B–B"}, {"frequency_cm-1": 1024, "symmetry": "B1", "allowed_in": "Raman", "gruneisen_parameter": 1.2, "slope_cm-1_per_GPa": 5.7, "kinetic_energy_and_motion": "B 100%; stretches B–B"}, {"frequency_cm-1": 1028, "symmetry": "E", "allowed_in": "Raman and infrared", "gruneisen_parameter": 1.1, "slope_cm-1_per_GPa": 5.3, "kinetic_energy_and_motion": "B 98%; stretches B–B"}, {"frequency_cm-1": 1032, "symmetry": "B2", "allowed_in": "Raman and infrared", "gruneisen_parameter": 1.13, "slope_cm-1_per_GPa": 5.4, "kinetic_energy_and_motion": "B 100%; stretches B–B"}, {"frequency_cm-1": 1040, "symmetry": "A2", "allowed_in": "neither Raman nor infrared", "gruneisen_parameter": 1.02, "slope_cm-1_per_GPa": 4.9, "kinetic_energy_and_motion": "B 100%; stretches B–B"}, {"frequency_cm-1": 1112, "symmetry": "B1", "allowed_in": "Raman", "gruneisen_parameter": 1.16, "slope_cm-1_per_GPa": 6.0, "kinetic_energy_and_motion": "B 100%; stretches B–B"}, {"frequency_cm-1": 1117, "symmetry": "E", "allowed_in": "Raman and infrared", "gruneisen_parameter": 1.15, "slope_cm-1_per_GPa": 6.0, "kinetic_energy_and_motion": "B 100%; stretches B–B"}, {"frequency_cm-1": 1121, "symmetry": "A1", "allowed_in": "Raman", "gruneisen_parameter": 1.15, "slope_cm-1_per_GPa": 6.0, "kinetic_energy_and_motion": "B 100%; stretches B–B"}], "bulk_modulus_GPa": 215, "percent_change_of_axes_for_1_percent_of_volume": {"a": 0.33, "c": 0.35}}, "ground_state": {"method": "r²SCAN", "program": "dft", "energy_above_hull_meV_per_atom": 0, "magnetic_order": "none"}, "notes_on_the_results": {"notes": ["A separate calculation of its harmonic spectrum, by frozen waves, found no imaginary mode at its own wavevectors."]}, "run_times": {"this_property": ["r²SCAN relaxation in a fixed cell, 5 runs (54 atoms, 90 k-points): from 33 s (2 steps) to 2.4 min (5 steps) on 16 vCPUs (AMD EPYC), summing to 5.3 min.", "r²SCAN DFPT Γ-point phonons with their ground state, 3 runs (54 atoms, 54 k-points): 2.8 to 2.9 min each on 16 vCPUs (AMD EPYC), summing to 8.5 min.", "Together these used 3.7 vCPU-hours."]}}